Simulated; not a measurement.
{"formula": "Li2MnSnS4", "space_group": "Pc", "property": "band gap", "method": {"name": "HSE06, without phonons or spin–orbit coupling, but for the values that name the coupling", "program": "dft", "known_error": "In our tests on eight chalcogenides of divalent manganese, HSE06 missed the measured gap by 0.3 eV on average, and was about 1 eV too narrow in the one oxide."}, "notes": ["Whether the gap is direct is judged in the zone of the magnetic cell, which is twice as large as the crystal's primitive cell and folds its bands.", "Excitations within a partly filled d shell can absorb light far below this gap.", "That is with the moments along c, and is only an estimate, since a magnet's band edges may be other states in the two methods.", "The remaining notes are on the crystal's structure and ground state.", "r²SCAN can choose the wrong magnetic order, or give one to a crystal that really has none."], "structure": {"cell": {"a": 6.451, "b": 6.847, "c": 10.274, "beta": 128.74}, "sites": [["Li", "2a", 0, 0.1607, 0], ["Li", "2a", 0.2514, 0.332, 0.7531], ["Mn", "2a", 0.7458, 0.3294, 0.2491], ["Sn", "2a", 0.4971, 0.1702, 0.5012], ["S", "2a", 0.1221, 0.1771, 0.4997], ["S", "2a", 0.3752, 0.3303, 0.2537], ["S", "2a", 0.6216, 0.1611, 1.0027], ["S", "2a", 0.8648, 0.3363, 0.7467]], "relaxed_in": "r²SCAN", "starting_structure": "a calculated one from the Materials Project"}, "values": {"band_gap_eV": 3.18, "gap_type": "direct", "least_direct_gap_eV": 3.18, "band_gap_with_spin_orbit_eV": 3.18}, "ground_state": {"method": "r²SCAN", "program": "dft", "energy_above_hull_meV_per_atom": 0, "band_gap_eV": 2.3, "band_gap_with_spin_orbit_eV": 2.3, "magnetic_order": "antiferromagnetic"}, "notes_on_the_results": {"notes": ["Spin–orbit coupling doesn't change the gap in r²SCAN on this structure, and so is taken not to change HSE06's."]}, "run_times": {"this_property": ["HSE06 single point with band energies (32 atoms, 12 k-points, bands at 3 k-points, spin-polarised): 95 s on 32 vCPUs (AMD EPYC)."]}}